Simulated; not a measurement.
{"formula": "BaCuAuSn2", "space_group": "I-4m2", "property": "Mössbauer parameters", "of": {"nucleus": "197Au"}, "method": {"name": "r²SCAN", "program": "dft", "known_error": "Those of linear gold(I) were 11 to 38% too small, and those of square-planar gold(III) up to 1.9 mm/s off, most of all where the measured one is near zero."}, "notes": ["Spin–orbit coupling is left out, which can move the gradients at and beside Au and Sn. In our tests it moved some heavy elements' by next to nothing, and Bi's in Bi₂Se₃ by over half.", "The line was fitted to shifts from −1.47 to +2.45 mm/s, so one outside that range may be further off."], "structure": {"cell": {"a": 4.764, "c": 11.211}, "sites": [["Ba", "2a", 0, 0, 0], ["Cu", "2c", 0, 0.5, 0.25], ["Au", "2d", 0, 0.5, 0.75], ["Sn", "4e", 0, 0, 0.3675]], "relaxed_in": "r²SCAN", "starting_structure": "a calculated one from the Alexandria database"}, "values": {"sites": {"Au": {"isomer_shift_mm_per_s": null, "quadrupole_splitting_mm_per_s": -0.25, "Vzz_1e21_V_per_m2": -2.37, "asymmetry": 0, "Vzz_axis": "along c"}}}, "ground_state": {"method": "r²SCAN", "program": "dft", "energy_above_hull_meV_per_atom": 65, "magnetic_order": "none"}, "notes_on_the_results": {"notes": ["The parameters are for atoms at rest. Velocities are for the γ ray of 77.3 keV. The splitting has the sign of eQVzz, for the ground level's tabulated quadrupole moment Q of +547 mb (Stone, IAEA, INDC(NDS)-0833, 2021).", "At Au the isomer shift comes out as +2.84 mm/s.", "At Au, a coarser mesh of k-points changes the quadrupole splitting by 0.02 mm/s.", "By Löwdin's projections in the DFT code, Au's d orbitals hold 9.65 electrons, and dxy + dx²−y² − (dxz + dyz)/2 − dz² is 0.00, with z along the axis of Vzz. These counts move charge from anions to cations, so they compare only between sites with like neighbours, and to about 0.03 electron. A positive imbalance makes Vzz more positive, but uneven p orbitals, which aren't counted, often outweigh it.", "The isomer shift is against a source in Pt, from the density at the nucleus by a straight line that is fitted to the measured shifts of 12 sites. It misses those by nearly a fifth of their range, so the shift isn't given as a value."]}, "run_times": {"this_property": ["r²SCAN single point with electric field gradients (5 atoms, 3,200 k-points): 55 s on 4 vCPUs (Intel Xeon).", "r²SCAN single point with electric field gradients on a coarser k-mesh as a check (5 atoms, 1,600 k-points): 26 s on 4 vCPUs (Intel Xeon).", "r²SCAN single point (5 atoms, 864 k-points): 36 s on 4 vCPUs (AMD EPYC).", "Together these used 7.8 vCPU-minutes."]}}